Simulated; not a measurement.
{"formula": "CaZn2AlSi", "space_group": "Imm2", "property": "Bader charges", "method": {"name": "r²SCAN, with Bader's analysis of the density", "program": "our DFT code", "known_error": "In our tests on over 100 crystals, our DFT code's and VASP's mean charges of an element differed by 0.01 e in the median, and by about 0.3 e at most, in perchlorates, where our DFT code's match a calculation with all the electrons."}, "notes": ["Sites are numbered by element in the order of the structure's list, and are given only where an element's atoms differ by 0.05 e or more.", "A Bader charge is not an oxidation state: in a salt it's usually smaller, and in an alloy it also counts how the atoms share the space.", "Our own script averages the atoms' charges, and gives any maximum of the density on a bond between two like atoms of a non-metal or metalloid to those atoms.", "Electrons between the atoms, as in an electride, count as an atom's unless the density has a maximum there."], "structure": {"cell": {"a": 4.057, "b": 4.118, "c": 10.911}, "sites": [["Ca", "2a", 0, 0, 0], ["Zn", "2a", 0, 0, 0.3864], ["Zn", "2b", 0, 0.5, 0.7466], ["Al", "2b", 0, 0.5, 0.2489], ["Si", "2a", 0, 0, 0.6069]], "relaxed_in": "r²SCAN", "starting_structure": "a calculated one from the Alexandria database"}, "values": {"mean_charges_e": {"Ca": 1.38, "Zn": -0.54, "Al": 1.3, "Si": -1.6}, "charges_of_unlike_sites_e": {"Zn1": -0.92, "Zn2": -0.16}, "mean_basin_volumes_Å3": {"Ca": 13.9, "Zn": 19.4, "Al": 11.3, "Si": 27.1}}, "ground_state": {"method": "r²SCAN", "program": "our DFT code", "energy_above_hull_meV_per_atom": 0, "magnetic_order": "none"}, "run_times": {"this_property": ["Our DFT code, r²SCAN single point with Bader charges (5 atoms, 972 k-points): 21 s on 4 vCPUs (AMD EPYC)."]}}